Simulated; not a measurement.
{"formula": "RuRh3Pt12", "space_group": "P4/mmm", "property": "relaxed structure and formation energy", "method": {"name": "r²SCAN", "program": "dft", "known_error": "On alloys and other crystals with few anions or none in our tests, it missed measured formation enthalpies by 0.05 eV per atom and volumes by 1.5% on average. Its competing phases and elements may have used any of our builds. Put on one zero, their energies agreed within 0.13 meV per atom in nine of ten, but about one magnetic run in fifty ended in another state."}, "notes": ["A learned potential took the relaxation's first steps, and DFT finished it. No distortion of lower symmetry was looked for, except any that an order of spins or orbitals brings, so the crystal may be unstable against one.", "The values with spin–orbit coupling rest on a further run, with no atom moved and the spins started along c. All the others leave it out.", "The hull is built from a list of measured and predicted phases of these elements, in the same method. Most of those were relaxed by a learned potential and then loosely by DFT, which in a few left the potential's cell as it was.", "In our tests the cohesive energies of 22 transition metals missed by 0.4 eV per atom on average, and a compound carries its elements' errors in proportion.", "The states at the Fermi level are averaged over about 0.1 eV.", "A label such as Rh1 counts that element's sites, in the structure's order.", "The formation energy is relative to hcp Ru, fcc Rh and fcc Pt.", "Our list of phases has no other structure of this formula, so none was compared.", "The magnetic orders were compared without spin–orbit coupling, which is strong on Ru, and can change which is lowest.", "r²SCAN can give a metal moments that are too large, or that the real one lacks, and can choose the wrong order."], "values": {"formation_energy_eV_per_atom": -0.002, "energy_above_hull_meV_per_atom": 21, "cohesive_energy_eV_per_atom": 5.68, "band_gap_eV": 0.0, "states_at_fermi_level_per_eV_per_atom": 1.57, "unenhanced_sommerfeld_coefficient_mJ_per_K2_per_mol_of_atoms": 3.69, "density_g_per_cm3": 19.11, "volume_Å3_per_atom": 14.94, "magnetic_order": "antiferromagnetic", "kind_of_order_is_decided_in_this_method": true, "net_moment_μB_per_formula_unit": 0.0, "formation_energy_with_spin_orbit_eV_per_atom": -0.006, "band_gap_with_spin_orbit_eV": 0.0, "states_at_fermi_level_with_spin_orbit_per_eV_per_atom": 1.53, "dimensions_of_bonding": 3, "is_polar": false, "nearest_neighbours_Å": {"Pt–Pt": 2.75, "Ru–Pt": 2.75, "Rh–Pt": 2.76}, "neighbours": {"Ru": "12 Pt (8 at 2.75 and 4 at 2.77 Å) [cuboctahedron]", "Rh1 and Rh2": "12 Pt at 2.76 to 2.78 Å [cuboctahedron]", "Pt1": "8 Pt at 2.75 Å and 4 Ru at 2.77 Å [cuboctahedron]", "Pt2, Pt3 and Pt5": "8 Pt at 2.76 to 2.77 Å and 4 Rh at 2.76 to 2.77 Å [cuboctahedron]", "Pt4": "2 Ru at 2.75 Å, 8 Pt (2 at 2.75 and 6 at 2.77 Å) and 2 Rh at 2.78 Å [cuboctahedron]"}, "shortest_distances_of_other_pairs_Å": {"Rh–Rh": 3.89, "Ru–Ru": 3.91, "Ru–Rh": 3.92}, "lowest_mixture_of_other_formulas": [{"formula": "RhPt4", "space_group": "I4/m", "share_of_atoms": 0.625, "formation_energy_eV_per_atom": -0.02, "structure_is_from": "Alexandria"}, {"formula": "RhPt3", "space_group": "I4/mmm", "share_of_atoms": 0.25, "formation_energy_eV_per_atom": -0.025, "structure_is_from": "the Materials Project"}, {"formula": "RuPt", "space_group": "P4/nmm", "share_of_atoms": 0.125, "formation_energy_eV_per_atom": -0.037, "structure_is_from": "Alexandria"}], "energy_above_that_mixture_meV_per_atom": 21}, "structure": {"cell": {"a": 3.912, "c": 15.619}, "sites": [["Ru", "1a", 0, 0, 0], ["Rh", "1b", 0, 0, 0.5], ["Rh", "2g", 0, 0, 0.2507], ["Pt", "1c", 0.5, 0.5, 0], ["Pt", "1d", 0.5, 0.5, 0.5], ["Pt", "2h", 0.5, 0.5, 0.2499], ["Pt", "4i", 0, 0.5, 0.1242], ["Pt", "4i", 0, 0.5, 0.3752]], "relaxed_in": "r²SCAN", "before_relaxation": {"source": "a calculated one from the Alexandria database", "space_group": "P4/mmm", "cell": {"a": 3.935, "c": 15.781}, "sites": [["Ru", "1a", 0, 0, 0], ["Rh", "1b", 0, 0, 0.5], ["Rh", "2g", 0, 0, 0.2499], ["Pt", "1c", 0.5, 0.5, 0], ["Pt", "1d", 0.5, 0.5, 0.5], ["Pt", "2h", 0.5, 0.5, 0.2494], ["Pt", "4i", 0, 0.5, 0.1234], ["Pt", "4i", 0, 0.5, 0.375]]}}, "run_times": {"relaxation_and_ground_state": ["The learned potential PET-MAD, first guess at the structure, which DFT may not use (16 atoms): 10 s on 4 vCPUs (AMD EPYC).", "r²SCAN single point, 4 runs (16 atoms): from 26 s (32 k-points, spin-polarised) to 83 s (200 k-points, spin-polarised, light settings) on 4 vCPUs (Intel Xeon), summing to 3.1 min.", "r²SCAN single point, 11 runs (spin-polarised): from 12 s (16 atoms, 256 k-points, light settings) to 1.8 min (32 atoms, 432 k-points) on 16 vCPUs, summing to 9.1 min.", "r²SCAN relaxation (16 atoms, 196 k-points, spin-polarised, 5 steps): 83 s on 16 vCPUs (AMD EPYC).", "r²SCAN single point (16 atoms, 196 k-points, spin-polarised, light settings): 5.9 min on 4 vCPUs (Intel Xeon).", "r²SCAN relaxation, 2 runs (32 atoms, spin-polarised, 4 steps): 41 s (80 k-points) and 4.5 min (432 k-points) on 16 vCPUs (AMD EPYC).", "r²SCAN single point with band energies (32 atoms, 432 k-points, bands at 112 k-points, spin-polarised): 3.1 min on 16 vCPUs (AMD EPYC).", "r²SCAN single point with density of states (32 atoms, 42 k-points, 336-point k-mesh for the density of states, spin-polarised): 2.0 min on 16 vCPUs (Intel Xeon).", "r²SCAN+SOC single point with density of states (32 atoms, 42 k-points, 336-point k-mesh for the density of states): 3.2 min on 16 vCPUs (AMD EPYC).", "Together these used 7.0 vCPU-hours."]}}